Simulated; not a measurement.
{"formula": "Sr5Bi2As", "space_group": "Pnma", "property": "electric field gradients and quadrupole couplings", "method": {"name": "r²SCAN+rVV10", "program": "dft", "known_error": "In our tests on 74 crystals, none a known magnet or with a U, 83 quadrupole couplings lay typically 10% from the measured ones, but small ones can be far off, and in four salts with nearly degenerate d orbitals Fe's Mössbauer splittings were mostly 1.6 to 3 times too large."}, "notes": ["The gradients are for atoms at rest. Vzz is the tensor's principal value of largest size. A coupling is the size of eQVzz/h, for the isotope's tabulated quadrupole moment Q (Stone, IAEA, INDC(NDS)-0833, 2021, and for Bi arXiv:2503.19488). A site's number counts its element's sites in the structure's order. The gradients are calculated with harder PAW data than usual, which can change the gradients at elements other than Bi by about a tenth.", "Spin–orbit coupling is left out, which can move the gradients at and beside Bi. In our tests it moved some heavy elements' by next to nothing, and Bi's in Bi₂Se₃ by over half.", "The gradients are those of the magnetic state, whose order, uneven filling of the orbitals or slight distortion can give a site a gradient or an asymmetry that the structure's symmetry forbids. Where it makes a site's atoms differ, the largest is given. An NQR line leaves out the hyperfine field of that order, which would split it.", "The remaining notes are on the crystal's structure and ground state.", "Without spin–orbit coupling, the gap in r²SCAN+rVV10 of a compound of Pb, Bi or Po can be far wider than the real one, as it is in PbTe and Bi₂Te₃.", "r²SCAN+rVV10 can choose the wrong magnetic order, or give one to a crystal that really has none."], "caution": "The crystal's structure or ground state is in some doubt; see the notes after the results.", "values": {"sites": {"Sr1": {"Vzz_1e21_V_per_m2": 1.98, "asymmetry": 0.21, "isotope": "87Sr", "quadrupole_coupling_size_MHz": 14.6, "highest_NQR_line_MHz": 2.43}, "Sr2": {"Vzz_1e21_V_per_m2": 2.58, "asymmetry": 0.04, "isotope": "87Sr", "quadrupole_coupling_size_MHz": 19.0, "highest_NQR_line_MHz": 3.17}, "Sr3": {"Vzz_1e21_V_per_m2": -1.95, "asymmetry": 0.08, "isotope": "87Sr", "quadrupole_coupling_size_MHz": 14.4, "highest_NQR_line_MHz": 2.4}, "Sr4": {"Vzz_1e21_V_per_m2": -3.82, "asymmetry": 0.72, "isotope": "87Sr", "quadrupole_coupling_size_MHz": 28.2, "highest_NQR_line_MHz": 4.49}, "Bi": {"Vzz_1e21_V_per_m2": 9.92, "asymmetry": 0.59, "Vzz_axis": "at 83° to its shortest bond (to Sr)", "isotope": "209Bi", "quadrupole_coupling_size_MHz": 101, "highest_NQR_line_MHz": 16.4}, "As": {"Vzz_1e21_V_per_m2": 5.25, "asymmetry": 0.05, "isotope": "75As", "quadrupole_coupling_size_MHz": 39.5, "highest_NQR_line_MHz": 19.7}}}, "structure": {"cell": {"a": 13.241, "b": 9.928, "c": 8.699}, "sites": [["Sr", "4c", 0.0022, 0.25, 0.0438], ["Sr", "4c", 0.2147, 0.25, 0.3339], ["Sr", "4c", 0.2969, 0.25, 0.8623], ["Sr", "8d", 0.0727, 0.0372, 0.6851], ["Bi", "8d", 0.1714, 0.5109, 0.0687], ["As", "4c", 0.4855, 0.25, 0.0751]], "relaxed_in": "r²SCAN+rVV10", "starting_structure": "a calculated one from the Alexandria database"}, "ground_state": {"method": "r²SCAN+rVV10", "program": "dft", "energy_above_hull_meV_per_atom": 0, "magnetic_order": "ferromagnetic", "kind_of_order_is_decided_in_this_method": false}, "notes_on_the_results": {"notes": ["By Löwdin's projections, Bi's p orbital along the axis of Vzz holds 1.31 electrons, and the two across it 1.33 each on average. These counts move charge from anions to cations, so they compare only between sites with like neighbours, and to about 0.03 electron. In our tests an imbalance of under 0.2 electron followed the gradient poorly.", "The remaining notes are on the crystal's structure and ground state.", "The magnetic order is undecided, since a rougher run with opposed spins, which are slight within the atomic spheres, ended near or below parallel spins and wasn't followed up.", "The ground state's band edges weren't searched for again with spin–orbit coupling, so its gap with that may be too wide."]}, "run_times": {"this_property": ["r²SCAN+rVV10 single point with electric field gradients (32 atoms, 36 k-points, spin-polarised, 800 eV cutoff): 2.8 min on 16 vCPUs (Intel Xeon).", "r²SCAN+rVV10 single point (32 atoms, 36 k-points, spin-polarised): 91 s on 16 vCPUs (AMD EPYC).", "Together these used 69 vCPU-minutes."]}}